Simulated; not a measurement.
{"material": "amorphous Hf₅₂Al₃₁Si₁₇ oxide", "nominal_atomic_percent": {"Al": 10.9, "Hf": 18.28, "O": 64.85, "Si": 5.98}, "how_its_cells_were_made": "The learned potential PET-MAD-S 1.6 cooled 6 melts of about 99 atoms (starting temperature 3900 to 4500 K) at 86 to 99 K/ps, with its pressure corrected to DFT's, to 45% of their starting temperature, and then to 300 K in a few ps. VASP, in r²SCAN+rVV10 without spin, then relaxed each glass's atoms and volume at 0 K. Springs kept the hot anions from pairing. So fast a quench leaves more disorder than a real glass has, and the composition may really crystallise or unmix.", "cell": "Number 5 of 6. One cell's values scatter about the glass's.", "atoms_in_the_cell": {"Al": 12, "Hf": 18, "O": 66, "Si": 6}, "structure": {"method": "A learned potential's quench, last relaxed in r²SCAN+rVV10 by our DFT code.", "cubic_cell_side_angstrom": 10.506, "positions_angstrom": {"Al": [[1.25, 6.51, 7.96], [6.18, 6.58, 1.76], [1.3, 0.09, 2.59], [3.26, 2.01, 7.29], [0.93, 7.5, 2.98], [0.06, 2.24, 1.27], [5.18, 4.41, 10.31], [1.52, 2.21, 5.28], [8.9, 0.64, 10.0], [8.21, 1.22, 2.19], [7.81, 4.13, 1.83], [1.19, 10.16, 7.07]], "Hf": [[7.32, 5.66, 7.59], [3.27, 7.52, 5.92], [6.21, 9.34, 0.42], [5.65, 5.11, 4.29], [2.66, 3.4, 2.14], [1.48, 5.16, 4.56], [8.84, 8.65, 7.79], [6.58, 8.99, 4.24], [0.87, 3.08, 8.86], [0.82, 8.79, 10.14], [6.72, 1.66, 5.31], [8.52, 6.41, 4.58], [3.2, 0.38, 9.82], [5.61, 9.82, 7.64], [1.62, 5.75, 0.39], [4.26, 7.11, 9.26], [3.83, 7.99, 2.68], [9.67, 10.21, 4.45]], "O": [[7.65, 4.77, 3.51], [6.31, 4.93, 1.14], [2.27, 9.09, 6.25], [4.61, 6.09, 2.79], [0.44, 9.12, 3.24], [7.02, 9.19, 8.93], [4.69, 8.14, 4.6], [8.8, 5.15, 0.75], [9.57, 9.61, 9.58], [8.8, 4.94, 6.03], [8.63, 2.15, 5.53], [4.97, 7.53, 0.75], [4.46, 3.42, 7.29], [2.11, 3.7, 6.83], [6.8, 7.0, 3.49], [5.77, 3.18, 4.68], [4.95, 0.66, 0.62], [5.32, 0.22, 4.65], [8.42, 6.73, 9.05], [3.25, 1.47, 5.39], [4.18, 1.78, 2.9], [5.67, 9.2, 2.41], [3.02, 10.05, 3.31], [0.15, 7.88, 8.17], [4.36, 3.23, 1.03], [2.37, 7.21, 4.01], [5.74, 5.73, 9.02], [0.2, 3.56, 5.11], [4.56, 9.25, 9.61], [3.26, 5.98, 7.69], [1.63, 1.77, 1.98], [9.91, 3.19, 7.62], [1.14, 3.7, 0.55], [3.56, 5.35, 10.41], [6.17, 1.44, 7.21], [7.02, 9.64, 6.2], [1.41, 1.42, 6.99], [7.92, 1.44, 8.9], [3.66, 5.27, 5.32], [2.36, 3.38, 4.08], [1.69, 10.0, 8.77], [7.34, 3.71, 7.62], [8.6, 8.48, 4.26], [2.02, 7.59, 1.53], [3.99, 0.5, 7.9], [2.18, 7.34, 9.45], [1.33, 6.35, 6.21], [1.89, 10.1, 0.79], [8.27, 7.24, 6.53], [9.96, 0.61, 2.11], [10.35, 6.31, 3.75], [0.82, 0.86, 4.34], [6.68, 2.3, 2.05], [7.73, 0.19, 0.8], [0.88, 5.14, 9.02], [1.77, 5.2, 2.43], [7.79, 0.42, 3.78], [2.7, 2.21, 9.15], [10.27, 7.16, 0.47], [7.53, 7.54, 0.88], [4.71, 8.03, 7.38], [5.86, 2.93, 9.62], [10.31, 1.74, 10.09], [9.98, 9.88, 6.48], [6.2, 5.89, 5.96], [9.02, 2.83, 1.89]], "Si": [[6.78, 2.43, 8.41], [3.87, 0.69, 4.11], [5.19, 1.94, 1.59], [8.72, 6.62, 0.15], [9.41, 3.45, 6.12], [3.48, 4.59, 6.83]]}}, "density": {"method": "The volume that VASP's r²SCAN+rVV10 gave after the learned potential's quench.", "known_error": "It was 4% from the measured density (root mean square) in 45 oxide glasses and dense films.", "g_per_cm3": 6.82}, "thermal_conductivity": {"method": "Calculated by the harmonic theory of Allen and Feldman, in r²SCAN+rVV10 without spin, by our plane-wave PAW DFT code. That relaxed the cell's atoms again at its volume, to 0.003 eV/Å, and found its force constants by perturbation theory, at 500 eV and Γ. They were interpolated to 4×4×4 wavevectors, with the long-ranged forces of the Born charges. A mode's diffusivity sums its couplings to the others by the heat flux, and we gave that sum's delta function a Gaussian's standard deviation of 1.3 meV, which is four spacings of the lower half of the modes. The modes have Bose–Einstein statistics, and the structure is frozen at every temperature. Anharmonicity, the long free paths of sound waves, any electrons' heat and a film's interfaces are left out.", "known_error": "It usually reads low, and it failed its check on films. For about 55 bulk oxide glasses at room temperature, it gave a median 0.8 of the measured value, and 0.65 to 1.1 for eight in ten. About a quarter of those were measured as diffusivities, which we multiplied by our own heat capacities. For 19 oxide and nitride films the median was 0.8 too, but that range was 0.5 to 1.6, and it predicted the changes between one laboratory's films no better than assuming none. In–Zn and In–Ga–Zn oxides read 0.45 to 0.75, and no oxide of Hf or Zr could be checked. Other temperatures are nearly unchecked, and the cold values can be much lower still, as Si₃N₄'s was at 100 K.", "at_300_k_w_per_m_k": 0.881, "along_x_y_and_z_at_300_k_w_per_m_k": [0.872, 0.912, 0.86], "by_temperature_w_per_m_k": {"100 K": 0.388, "150 K": 0.564, "200 K": 0.703, "250 K": 0.806, "300 K": 0.881, "400 K": 0.978, "500 K": 1.03, "600 K": 1.07}}, "dielectric_response": {"method": "Perturbation theory in r²SCAN+rVV10 by our DFT code, on a shifted 2×2×2 mesh, with the ions' part from the harmonic modes at Γ. One soft mode can dominate that part in a cell.", "known_error": "These weren't themselves checked against measurements. In 356 oxide cells both constants were a median 2% above those of a method in VASP, whose static constant erred by about 25% against measured oxides. That one was 1.6 to 1.8 times too high for five of nine films with much La or Zr, and only 0.4 to 0.6 of the four highest measured constants, those of Nb₂O₅, SrTa₂O₆, LaLuO₃ and a bismuth borate.", "electronic_dielectric_constant": 3.67, "static_dielectric_constant": 15.5, "mean_born_charges_e": {"Al": 3.06, "Hf": 4.78, "O": -2.18, "Si": 3.53}}, "run_times": ["r²SCAN+rVV10 relaxation, perturbation theory with a field and Allen–Feldman sums in our DFT code (102 atoms): 650 s on 16 vCPUs (AMD EPYC)."]}